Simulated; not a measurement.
{"formula": "SrAu2", "space_group": "Imma", "property": "Seebeck coefficient against doping and temperature", "of": {"carriers": "holes"}, "method": {"name": "Boltzmann equation at a constant relaxation time, on HSE06's bands with spin–orbit coupling, as our own script fitted them to its levels and r²SCAN's", "program": "The DFT code and BoltzTraP2 26.3.1", "known_error": "In our tests on five undoped semimetals at 300 K, it had the wrong sign in two, and missed the measured coefficients by 8 to 79 μV/K, while it gave another, Fe₂VAl, a false gap of about 1 eV. In later tests with the DFT code on ScAs and WSi₂, whose bands overlap by over 1 eV, it had the right signs, and missed their small coefficients by up to 7 μV/K. Our only test on a doped crystal whose bands overlap by over 0.1 eV in r²SCAN was Cu₃SbSe₄, which is really a semiconductor, and there it missed measured coefficients by up to 370 μV/K."}, "notes": ["Each mass is that of one parabolic band with as many holes and the same conductivity or Seebeck coefficient. Those are of the holes alone, and count the undoped crystal's own among them.", "The values without an axis are for grains of all orientations side by side.", "While one sign of carrier conducts, the coefficient depends on how the relaxation time changes with energy, and not on its length. The second set of values has scattering in proportion to the density of states, which in doped crystals missed measurements by more, nearly always falling short, and sometimes had the wrong sign. Among undoped semimetals it had the measured sign in CoSi, NbP, NbAs, TaAs and ScAs, but on r²SCAN's bands not in Fe₂VAl.", "Doping only moves the Fermi level in the static crystal's bands, which is crude at 10²¹ per cm³. Phonon drag and polarons are left out, and whether the crystal can be so doped or so heated isn't calculated."], "caution": "Some of these results are doubtful; see the notes after them.", "structure": {"cell": {"a": 4.761, "b": 7.549, "c": 8.247}, "sites": [["Sr", "4e", 0, 0.25, 0.0365], ["Au", "8h", 0, 0.0418, 0.6638]], "relaxed_in": "r²SCAN", "starting_structure": "a measured one from the Crystallography Open Database"}, "values": {"seebeck_coefficient_microvolt_per_K": null}, "ground_state": {"method": "r²SCAN", "program": "dft", "energy_above_hull_meV_per_atom": 0, "magnetic_order": "none"}, "notes_on_the_results": {"notes": ["The fit to HSE06's levels misses by more than our check allows. The interpolation misses further points by about 18 meV, which is more than our check allows. So the figures are only a guide, and aren't counted as this crystal's values.", "The bands are r²SCAN's, corrected by a fit to HSE06's own levels at 72 k-points. Near the edges the fit misses a point that is left out of it by about 47 meV, on average.", "The bands have an overlap of 2.07 eV, against an overlap of 1.78 eV in r²SCAN with spin–orbit coupling. A narrow gap or an overlap can change much with the method, and these results with it. HSE06 was made self-consistent on a thin k-mesh, which can widen a narrow gap by about 0.05 eV.", "Within 0.3 eV of their top, the valence bands have maxima at a point near k = (0, 0.49, 0.24) (4 valleys). Here k is in the reciprocal axes of the conventional cell. Valleys with a barrier of under 15 meV between them count as one.", "BoltzTraP2 interpolated the bands from 835 k-points that symmetry leaves distinct, and misses further points in and around the overlap by about 18 meV.", "If the real crystal has a gap, even HSE06 may leave it too narrow or closed, since the structure was relaxed without one, which can move the bonds that set it.", "The undoped crystal's own electrons and holes change the coefficient by 10 μV/K or more up to 10²¹ per cm³ at 300 K, up to 10²¹ at 600 K and up to 10²¹ at 900 K, and the second set's often at heavier doping and lower temperature too. Those values, of which some even have their sign reversed, hang on the overlap, and on giving electrons and holes the same relaxation time.", "The undoped values hang on the overlap, and the coefficient above all on the assumption that electrons and holes have the same relaxation time. At 600 and 900 K the two sets disagree even in its sign, so the bands alone don't settle it.", "No doping that was calculated gives the coefficient the carriers' own sign, so they have no power factor."]}, "run_times": {"this_property": ["r²SCAN+SOC single point with band energies, 11 runs (6 atoms, 360 k-points): from 14 s (bands at 13 k-points) to 30 s (bands at 134 k-points) on 16 vCPUs (AMD EPYC), summing to 4.3 min.", "Gaussian-process model of a hybrid's correction to the bands, 5 runs: 1 to 2 s each on 4 vCPUs (AMD EPYC), summing to 9 s.", "HSE06+SOC single point with band energies, 4 runs (6 atoms, 32 k-points, light settings): from 3.7 min (bands at 14 k-points) to 4.3 min (bands at 18 k-points) on 16 vCPUs (AMD EPYC), summing to 16 min.", "BoltzTraP2, band interpolation and Boltzmann transport (6 atoms, 7 bands, 835 irreducible k-points): 33 s on 4 vCPUs (AMD EPYC).", "BoltzTraP2, band interpolation and search for valleys (6 atoms, 7 bands, 835 irreducible k-points): 27 s on 4 vCPUs (AMD EPYC).", "Together these used 5.4 vCPU-hours."]}}